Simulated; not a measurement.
{"formula": "ZrTi2Co9", "space_group": "R-3m", "property": "electric field gradients and quadrupole couplings", "method": {"name": "r²SCAN", "program": "dft", "known_error": "In our tests on 74 crystals, none a known magnet or with a U, 83 quadrupole couplings lay typically 10% from the measured ones, but small ones can be far off, and in four salts with nearly degenerate d orbitals Fe's Mössbauer splittings were mostly 1.6 to 3 times too large."}, "notes": ["The gradients are for atoms at rest. Vzz is the tensor's principal value of largest size. A coupling is the size of eQVzz/h, for the isotope's tabulated quadrupole moment Q (Stone, IAEA, INDC(NDS)-0833, 2021). A site's number counts its element's sites in the structure's order.", "The gradients are those of the magnetic state, whose order, uneven filling of the orbitals or slight distortion can give a site a gradient or an asymmetry that the structure's symmetry forbids. Where it makes a site's atoms differ, the largest is given. An NQR line leaves out the hyperfine field of that order, which would split it.", "The remaining notes are on the crystal's structure and ground state.", "r²SCAN puts the magnetic metals Cr, Fe and Co too low in energy beside many of their compounds, so one that has been made can seem unstable, most of all where that element is among its competing phases.", "r²SCAN can give a metal moments that are too large, or that the real one lacks, and can choose the wrong order."], "caution": "Some of these results are doubtful; see the notes after them.", "values": {"sites": {"Zr": {"Vzz_1e21_V_per_m2": 7.72, "asymmetry": 0.0, "isotope": "91Zr", "quadrupole_coupling_size_MHz": 32.9, "highest_NQR_line_MHz": 9.86}, "Ti": {"Vzz_1e21_V_per_m2": 1.39, "asymmetry": 0.0, "isotope": "49Ti", "quadrupole_coupling_size_MHz": 8.32, "highest_NQR_line_MHz": 1.78}, "Co1": {"Vzz_1e21_V_per_m2": -3.49, "asymmetry": 0.0, "Vzz_axis": "along c", "isotope": "59Co", "quadrupole_coupling_size_MHz": 35.4, "highest_NQR_line_MHz": 7.59}, "Co2": {"Vzz_1e21_V_per_m2": -2.07, "asymmetry": 0.0, "Vzz_axis": "along c", "isotope": "59Co", "quadrupole_coupling_size_MHz": 21.1, "highest_NQR_line_MHz": 4.51}, "Co3": {"Vzz_1e21_V_per_m2": -5.56, "asymmetry": 0.47, "Vzz_axis": "at 31° to its shortest bond (to Co)", "isotope": "59Co", "quadrupole_coupling_size_MHz": 56.4, "highest_NQR_line_MHz": 11.8}}}, "structure": {"cell": {"a": 4.754, "c": 23.136}, "sites": [["Zr", "3a", 0, 0, 0], ["Ti", "6c", 0, 0, 0.1419], ["Co", "3b", 0, 0, 0.5], ["Co", "6c", 0, 0, 0.3353], ["Co", "18h", 0.1634, 0.8366, 0.2478]], "relaxed_in": "r²SCAN", "starting_structure": "a calculated one from the Alexandria database"}, "ground_state": {"method": "r²SCAN", "program": "dft", "energy_above_hull_meV_per_atom": 50, "magnetic_order": "ferrimagnetic"}, "notes_on_the_results": {"notes": ["By Löwdin's projections, Co1's d orbitals hold 7.77 electrons, and dxy + dx²−y² − (dxz + dyz)/2 − dz² is +0.06, with z along the axis of Vzz; Co2's d orbitals hold 7.79 electrons, and dxy + dx²−y² − (dxz + dyz)/2 − dz² is +0.08, with z along the axis of Vzz; Co3's d orbitals hold 7.79 electrons, and dxy + dx²−y² − (dxz + dyz)/2 − dz² is −0.03, with z along the axis of Vzz. These counts move charge from anions to cations, so they compare only between sites with like neighbours, and to about 0.03 electron. A positive imbalance makes Vzz more positive, but uneven p orbitals, which aren't counted, often outweigh it.", "At Zr and Ti, a coarser mesh of k-points may change the gradient by up to a quarter, or by 0.04 × 10²¹ V/m² where it is small.", "The remaining notes are on the crystal's structure and ground state.", "Learned potentials relaxed some other structures of this formula and put them higher, and DFT didn't calculate them, so one may still be lower."]}, "run_times": {"this_property": ["r²SCAN single point with electric field gradients, 2 runs (12 atoms, spin-polarised): 53 s (784 k-points) and 69 s (1,323 k-points) on 16 vCPUs (AMD EPYC).", "r²SCAN single point (12 atoms, 784 k-points, spin-polarised): 49 s on 16 vCPUs (AMD EPYC).", "Together these used 46 vCPU-minutes."]}}